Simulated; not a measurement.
{"what": "One Ar atom of 15 eV hits bare Ru(0001), along the normal, as an ion from a plasma would", "aimed_at": "a point 0.1 Å from the highest Ru atom", "series": "Other records change one of the energy, the projectile, the angle, the aim and the surface.", "method": "Born–Oppenheimer dynamics on r²SCAN forces from plane-wave PAW DFT in VASP, at a cutoff of 400 eV, with the PAW files Ru_sv_GW and Ar_GW, the Γ point, Gaussian smearing of 0.2 eV and no dipole correction. Our script moved the atoms by velocity Verlet, with a varying time step. The slab was relaxed in r²SCAN, to forces of 0.02 eV/Å, and starts at rest, with no thermal or zero-point motion. The Ar arrives as a neutral atom with 15 eV far from the surface, and stands for an ion that has been neutralised on its way in. The atoms at the slab's back are on weak springs, with friction and a mass of at least 16 daltons, so that they take up the shock as a deep solid would. Atoms over 5.3 Å to the side of the first contact have a weaker friction, which takes up what would have spread sideways, unless the projectile has touched them or they're off their sites. Spin-polarised states are tried as atoms come loose, but only for H and for those with two or more unpaired electrons when free, and not always for fast ones, which can be taken out from 1 Å beyond a bond's length. If a trial's state is lower, and the atom or group that gains the moment is loose, that gets the difference back as motion, having been pulled back by too high a state. Otherwise the difference is lost. Whatever comes clear of the slab is taken out of the cell, and its energy is corrected for the rest of its way by calculating it and the slab apart. The run ends 60 fs after the last atom had 1 eV or was on its way out, or at a limit of time or steps. It goes on for up to 510 fs after the hardest collision while a halogen, or a projectile heavier than He, is driven in and most of the energy is potential, since it may then rebound. If a bond has changed, an atom other than H is over 2 Å from its place, or the slab has gained or lost an atom, it's then relaxed with its back held, which is a sudden quench.", "surface": "The slab was cut from the bulk crystal, with 5 atomic layers. The lowest 2 are held at the bulk's places. For this impact it was repeated sideways, to 2.33 times the area. The cell is Ru₁₄₀, over 176 Å², and 8.4 Å thick. Here only 28 atoms count as its back, and the rest are free.", "known_errors": "This is one trajectory, and no yield or mean. The first collision changes smoothly with the aim and the energy, but what leaves and what damage stays can change wholly with a shift of a few tenths of an Å, as a real surface's vibrations would bring. The surface is undamaged, where one under a plasma is soon disordered. The electrons stay in their ground state, so an ion's neutralisation energy and any heating of the electrons are left out. The usual cells' sizes and frictions were tested with the learned potential NEP89 and a ZBL repulsion, on 780 impacts of Ar at 25 to 75 eV on 13 surfaces, against cells of about 800 to 1,500 atoms, which for the amorphous ones were wider but no deeper. The projectile's fate was the same in 97%, and the energy that it kept differed by a mean 0.4% of the impact's. Where either cell lost an atom off its top, both lost as many in about 70%. The counts of broken bonds differed by 28% of their mean. In r²SCAN this method passed our check against measured scattering and trapping of noble gases on Pt and W, which doesn't test damage or sputtering. For Xe of 4 to 14 eV on Pt(111), the 89 of 96 trajectories that left at the measured angles lost a mean 47% of their energy, against 53% measured at 800 K (Rettner, Barker and Bethune, Phys. Rev. Lett. 67, 2183 (1991), read off a later replot). Their mean error was 11% of the loss, and 34% of its larger changes, of which 94% had the right sign. That met the mark that we had set beforehand. Of He atoms of 8, 15 and 25 eV on W(100), in a narrower cell of 64 atoms with the c(2×2) reconstruction, 0 of 32, 4 of 32, 9 of 32 weren't reflected, which a thin slab and a short run overstate, against 1%, 6%, 20% measured (van Gorkum and Kornelsen, Radiat. Eff. 52, 25 (1980)). That met the mark that we had set beforehand.", "depths": "Depths count down from the host's top, which is the highest atom of its own elements in the slab at rest, outside any loose molecule, and are negative above that. Bonds are judged by distance.", "first_atoms_near_the_line_of_flight_in_r²SCAN": [{"atom": "Ru", "depth_Å": 0.0, "off_the_line_by_Å": 0.1, "bonded_to": "9 Ru", "its_shortest_bond_Å": 2.57, "Bader_charge_e": -0.06}, {"atom": "Ru", "depth_Å": 2.05, "off_the_line_by_Å": 1.48, "bonded_to": "12 Ru", "its_shortest_bond_Å": 2.57, "Bader_charge_e": 0.07}, {"atom": "Ru", "depth_Å": 2.05, "off_the_line_by_Å": 1.54, "bonded_to": "12 Ru", "its_shortest_bond_Å": 2.57, "Bader_charge_e": 0.07}, {"atom": "Ru", "depth_Å": 2.05, "off_the_line_by_Å": 1.65, "bonded_to": "12 Ru", "its_shortest_bond_Å": 2.57, "Bader_charge_e": 0.07}], "outcome_in_r²SCAN": "The Ar is reflected, and keeps 4.69 eV (31.2% of its energy). Nothing else leaves within 156 fs. No bond is left broken or new.", "the_trajectory_in_r²SCAN": {"fs": 156, "steps": 55, "the_projectile's_greatest_depth_Å": -1.5, "its_closest_approaches_Å": {"Ru": 1.61}, "what_came_clear": [{"what": "Ar", "through": "the top", "clear_after_fs": 93, "kinetic_energy_far_away_eV": 4.69, "degrees_from_the_normal": 8, "turned_by_degrees": 172, "cost_of_the_rest_of_its_way_when_taken_out_eV": 0.03}], "greatest_kinetic_energy_of_one_of_the_slab's_atoms_eV": {"Ru": {"in_the_trajectory": 8.18, "from_a_head-on_collision_of_two_free_atoms": 12.18}}, "where_the_energy_is_at_the_end_eV": {"the_motion_of_all_that_left": 4.69, "the_motion_of_all_that_stayed": 5.01, "potential_energy": 5.14, "taken_up_by_friction": 0.32, "lost_by_the_total's_error": -0.16}, "some_steps": {"columns": ["fs", "the projectile's depth, Å", "its kinetic energy, eV", "its nearest atom, Å", "the slab's kinetic energy, eV", "the potential energy, eV"], "rows": [[1.3, -4.14, 15.02, "Ru 4.14", 0.0, -0.03], [8.9, -3.49, 14.99, "Ru 3.49", 0.0, -0.04], [16.6, -2.84, 14.88, "Ru 2.84", 0.0, 0.07], [24.3, -2.19, 13.89, "Ru 2.19", 0.0, 1.03], [34.9, -1.53, 1.11, "Ru 1.61", 2.5, 11.46], [54.8, -2.12, 4.2, "Ru 2.90", 4.88, 6.07], [68.9, -2.77, 4.66, "Ru 3.71", 4.91, 5.56], [82.5, -3.41, 4.72, "Ru 4.19", 4.52, 5.9], [125.5, null, null, null, 3.37, 7.01]]}}, "the_hardest_collision": {"about": "The step with the greatest force on the projectile, before anything had left. Its potential energy counts from the slab at rest and the projectile far away, and is a single point in each method on r²SCAN's structures. ", "fs": 34.9, "depth_Å": -1.53, "nearest_atom": "Ru", "distance_Å": 1.61, "r²SCAN_force_eV_per_Å": 44.9, "the_projectile's_kinetic_energy_eV": 1.11, "potential_energy_eV": {"r²SCAN": 11.46, "r²SCAN+rVV10": 11.24, "PBEsol": 10.82, "RPBE": 12.18}, "the_methods'_spread": "1.36 eV, which is 9% of the impact's energy"}, "starting_structure": {"about": "36 atoms at and beneath the first contact, relaxed in r²SCAN. All places are in Cartesian Å, with x and y from the aim, and z from the host's top. The line of flight crosses x = y = 0 at z = 0.00.", "cell": [[9.343, -10.788, 0.0], [14.014, 2.697, 0.0], [0.0, 0.0, 22.4]], "atoms": ["Ru -0.09 -0.03 0.00", "Ru 2.24 1.31 0.00", "Ru 2.24 -1.38 0.00", "Ru -0.09 2.66 0.00", "Ru -0.09 -2.73 0.00", "Ru -2.43 1.31 0.00", "Ru -2.43 -1.38 0.00", "Ru 4.58 -0.03 0.00", "Ru 2.24 4.01 0.00", "Ru 2.24 -4.08 0.00", "Ru -2.43 4.01 0.00", "Ru -2.43 -4.08 0.00", "Ru -4.77 -0.03 0.00", "Ru 4.58 2.66 0.00", "Ru 4.58 -2.73 0.00", "Ru -0.09 5.36 0.00", "Ru -0.09 -5.43 0.00", "Ru 0.68 1.31 -2.05", "Ru 0.68 -1.38 -2.05", "Ru -1.65 -0.03 -2.05", "Ru 3.02 -0.03 -2.05", "Ru -1.65 2.66 -2.05", "Ru -1.65 -2.73 -2.05", "Ru 3.02 2.66 -2.05", "Ru 0.68 4.01 -2.05", "Ru 3.02 -2.73 -2.05", "Ru 0.68 -4.08 -2.05", "Ru -3.99 1.31 -2.05", "Ru -3.99 -1.38 -2.05", "Ru -0.09 -0.03 -4.20", "Ru 2.24 1.31 -4.20", "Ru 2.24 -1.38 -4.20", "Ru -0.09 2.66 -4.20", "Ru -0.09 -2.73 -4.20", "Ru -2.43 1.31 -4.20", "Ru -2.43 -1.38 -4.20"]}, "run_times": ["a relaxation in VASP, with no result: 5,925 s on 32 vCPUs (AMD EPYC).", "r²SCAN relaxation in VASP (140 atoms): 9,055 s on 32 vCPUs (Intel Xeon).", "single points of a free atom or molecule in VASP, in several spin states (r²SCAN) (1 atoms): 32 s on 16 vCPUs (AMD EPYC).", "a leg of a r²SCAN trajectory in VASP, 2 runs (141 atoms): 10,398 to 12,600 s each on 32 vCPUs (Intel Xeon).", "single points in VASP (r²SCAN, r²SCAN+rVV10, PBEsol, RPBE), 2 runs (140 to 141 atoms): 2,191 to 3,000 s each on 32 vCPUs (AMD EPYC, Intel Xeon).", "single points of a free atom or molecule in VASP, in several spin states (r²SCAN, r²SCAN+rVV10, PBEsol, RPBE) (1 atoms): 54 s on 16 vCPUs (AMD EPYC).", "r²SCAN single point in VASP, with Bader's charges by critic2 (140 atoms): 2,023 s on 32 vCPUs (AMD EPYC)."]}